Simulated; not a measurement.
{"formula": "CuCdGaS3", "space_group": "Cm", "property": "dielectric response", "method": {"name": "r²SCAN perturbation theory, at 0 K", "program": "dft"}, "notes": ["In our tests on crystals that have gaps under 1.5 eV and no Pb or Bi, the electronic permittivity was up to 40% off.", "Our six compounds of Cu had electronic permittivities 15 to 38% too high.", "The indices and the reflectance, at normal incidence, hold well below the gap and above the vibrations, and the polarisability is by Clausius and Mossotti's relation. A single permittivity is a mean over directions, and the single index and the reflectance follow from the mean electronic permittivity. The principal indices are listed lowest first, and the birefringence is their spread.", "Tensors have x along a and y in the plane of a and b, and a Born tensor is that of the atom at its site's listed position, with a row for each direction of the field. An element's sites are numbered in the structure's order.", "The listed frequencies are harmonic, at Γ and transverse, with each degenerate set given once. Stability away from Γ wasn't calculated.", "The static permittivity is for a cell that keeps its shape, so it leaves out any part from a piezoelectric strain.", "The remaining notes are on the crystal's structure and ground state.", "r²SCAN puts Cu's and Ag's filled d levels too high, so such a compound's gap is typically 0.6 to 1.1 eV too narrow, and can close."], "caution": "Some of these results are doubtful; see the notes after them.", "structure": {"cell": {"a": 12.859, "b": 3.847, "c": 5.548, "beta": 115.39}, "sites": [["Cu", "2a", 0, 0, 0], ["Cd", "2a", 0.3315, 0, 0.3166], ["Ga", "2a", 0.6579, 0, 0.6318], ["S", "2a", 0.1497, 0, 0.87], ["S", "2a", 0.5075, 0, 0.2279], ["S", "2a", 0.8307, 0, 0.6121]], "relaxed_in": "r²SCAN", "starting_structure": "a calculated one, made by putting other elements into a structure from the Materials Project or the Crystallography Open Database and relaxing it with the learned potential PET-OMat"}, "values": {"static_permittivity": 10.3, "electronic_permittivity": 7.17, "ionic_permittivity": 3.17, "refractive_index": 2.68, "principal_refractive_indices": [2.655, 2.67, 2.706], "birefringence": 0.051, "reflectance_below_the_gap": 0.208, "electronic_polarisability_Å3_per_formula_unit": 19.9, "static_permittivity_tensor": [[9.92, 0, 0.13], [0, 11.1, 0], [0.13, 0, 9.94]], "electronic_permittivity_tensor": [[7.13, 0, -0.02], [0, 7.05, 0], [-0.02, 0, 7.32]], "born_charges_e": [{"site": "Cu", "mean": 0.77, "tensor": [[0.76, 0, -0.11], [0, 0.82, 0], [0.14, 0, 0.74]]}, {"site": "Cd", "mean": 2.23, "tensor": [[2.31, 0, -0.21], [0, 2.05, 0], [0.07, 0, 2.32]]}, {"site": "Ga", "mean": 2.68, "tensor": [[2.67, 0, 0.23], [0, 2.98, 0], [0.09, 0, 2.39]]}, {"site": "S1", "mean": -2.05, "tensor": [[-1.21, 0, -0.1], [0, -2.79, 0], [-0.27, 0, -2.14]]}, {"site": "S2", "mean": -1.68, "tensor": [[-2.11, 0, -0.32], [0, -1.14, 0], [-0.41, 0, -1.79]]}, {"site": "S3", "mean": -1.95, "tensor": [[-2.42, 0, 0.5], [0, -1.91, 0], [0.38, 0, -1.51]]}], "infrared_active_frequencies_cm-1": [58, 86, 90, 94, 151, 152, 241, 259, 267, 268, 275, 285, 314, 355, 372], "permittivity_that_each_adds": [0.12, 0.03, 0.01, 0.1, 0.12, 0.1, 1.01, 0.41, 0.04, 0.2, 0.52, 0.17, 0.03, 0.15, 0.17], "other_optical_frequencies_cm-1": [], "highest_polar_longitudinal_frequency_cm-1": 389}, "ground_state": {"method": "r²SCAN", "program": "dft", "energy_above_hull_meV_per_atom": 28, "magnetic_order": "none"}, "notes_on_the_results": {"notes": ["The k-mesh may be coarse for the vibrations. It wasn't refined further, since a small error in their forces would change the static permittivity by under 4%.", "The least direct gap is only 0.57 eV in r²SCAN, whose gaps are usually too narrow, so the electronic permittivity and the figures that follow from it may be too large. In our tests r²SCAN's ε∞ was 7% above measurement in GaAs, but 29% in Cu₂O, whose band edge has d states.", "Of the 3.17 that the ions add to the mean permittivity, 1.01 comes from the vibration at 241 cm⁻¹ (kinetic energy 74% S), 0.52 from that at 275 cm⁻¹ (76% S and 15% Ga) and 0.41 from that at 259 cm⁻¹ (79% S and 14% Ga). The lowest vibration that adds 0.1 or more is at 58 cm⁻¹ (46% Cd, 34% Cu and 17% S), and adds 0.12. The polar vibrations' mean frequency, weighted by what each adds and taken over inverse squares, is 178 cm⁻¹.", "The lowest optical vibration's kinetic energy is 46% Cd, 34% Cu and 17% S, and the highest one's 77% S and 22% Ga."], "on_the_method": {"known_error": "In our tests against measurements, in r²SCAN, electronic permittivities over 5, in transition metals' compounds, were typically 16% too high (12 crystals), and static ones under 20 in those compounds were 13% off (10, mostly measured at room temperature)."}}, "run_times": {"this_property": ["r²SCAN DFPT Γ-point phonons, permittivity and Born charges with their ground state (6 atoms, 320 k-points, further k-points of its own for the field's response): 63 s on 16 vCPUs (AMD EPYC)."]}}